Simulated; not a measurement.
{"fragment": "Hacac", "formula": "C5H8O2", "abbreviations": {"Hacac": "acetylacetone (enol), C5H8O2"}, "face": "Mo(321)", "about": "Part of a network of reactions for the thermal atomic layer deposition of Mo on itself. The slab was cut from the crystal at rev-vdW-DF2's lattice (a = 3.149 Å), and is 8.2 Å thick, with its lowest 45% of atoms held. It has narrow (110) terraces, between close-packed steps. In rev-vdW-DF2's tests of this slab with Cl, CO and an adatom, a finer k-mesh than the energies' moved an energy of adsorption by up to 0.02 eV (0.9%), a wider cell (where the site was the same) by 0.010 eV (0.5%), and more held layers by 0.007 eV (0.4%), where the percentages are of those energies' mean size.", "method": "Plane-wave PAW DFT. rev-vdW-DF2 made the structures and vibrations, from starts that learned potentials proposed, and r²SCAN+rVV10, optB88-vdW and RPBE are single points on those structures. optB88-vdW is close kin to rev-vdW-DF2, so their agreement shows little, and RPBE has no dispersion, so it binds large fragments too weakly. A star marks what is adsorbed. Each fragment is alone in its cell on a clean face, where a film that grows is crowded and rough. Energies are electronic, with no zero-point energy unless they say so. The slab is Mo66, with its lowest 30 atoms held, in a cell of 1.11 nm² by 25 Å, with a dipole correction. Its k-mesh is 2×2 shifted for structures and 3×3 for energies, which are extrapolated from a Gaussian smearing of 0.2 eV. Each energy had a search for lower electronic states. rev-vdW-DF2's also tested for a magnet, and the other methods have spin only where it found one. Free molecules and solids were relaxed in rev-vdW-DF2 too, in cells and meshes of their own, and each method has one cutoff for them and the slab. Atoms count as bonded within 1.22 times the sum of their covalent radii plus 0.1 Å, and hollows of different stacking aren't told apart. Wavenumbers are with the slab held still, so by the reduced mass the stretch of a bond to one of its atoms is too low, by up to about half where that atom is much the lighter.", "search": "The learned potential PET-MAD relaxed 112 starts, which were made by docking it at random sites. It then tried 96 changes to the lowest. Another learned potential relaxed 144 more starts. DFT relaxed 5 of the proposed structures.", "known_errors": ["Against 9 binding energies of H, O and small molecules on Ru, Rh and Ir, derived from measurements, the mean absolute error was 0.33 eV (29% of the mean size) in rev-vdW-DF2, 0.49 (43%) in r²SCAN+rVV10, 0.33 (29%) in optB88-vdW and 0.29 (25%) in RPBE. In rev-vdW-DF2, all of them were too strong. RPBE's error is mostly that of NH₃ and two alkanes, which it binds too weakly or not at all. In rev-vdW-DF2, 7 differences between them of over 0.2 eV (0.61 on average) were 25% off, and 100% had the right sign. So rev-vdW-DF2 missed our pass mark (0.2 eV and 25%, with differences under 50% off and 85% right in sign). Trends between faces are barely tested. No measured case had a halogen, a precursor or a large ligand, or was on Mo or a compound.", "A random 75 early fragments were searched again, about three times as hard and from another seed. In rev-vdW-DF2 that found a state over 0.1 eV lower (3% of a mean formation energy) in 6 of them, by at most 0.8 eV. The larger ones among them had had about 50 to 65 starts on PET-MAD, where later ones have 112."], "first_starts_that_became_something_else_on_PET-MAD": {"CH3CCHC(CH3)O* + OH*": 4}, "adsorption_energy_eV": {"reaction": "Hacac(g) → Hacac*", "rev-vdW-DF2": -2.89, "r²SCAN+rVV10": -3.33, "optB88-vdW": -2.92, "RPBE": -1.4, "range": "1.93 eV, 73% of their mean size (0.44 eV without RPBE)", "signs": "agree"}, "formation_energy_eV": {"reaction": "5 CH4(g) + 2 H2O(g) → Hacac* + 8 H2(g)", "rev-vdW-DF2": 2.4, "r²SCAN+rVV10": 2.7, "optB88-vdW": 2.31, "RPBE": 4.71, "range": "2.40 eV, 79% of their mean size (0.39 eV without RPBE)", "signs": "agree"}, "desorption": {"about": "Whole, by detailed balance with an ideal gas, assuming that every collision sticks with no barrier, on 15 sites a nm². It may react sooner. The adsorbate's atoms vibrate harmonically on a rigid slab, with imaginary modes and those under 50 cm⁻¹ raised to that, which understates the entropy of what is loosely bound.", "°C": [200, 300, 400], "rev-vdW-DF2_zero_point_change_on_adsorbing_eV": -0.0, "free_energy_of_adsorption_at_10_Pa_eV": {"rev-vdW-DF2": [-1.45, -1.15, -0.86], "r²SCAN+rVV10": [-1.88, -1.59, -1.3], "optB88-vdW": [-1.47, -1.18, -0.89], "RPBE": [0.04, 0.34, 0.63]}, "log10_rate_constant_per_s": {"rev-vdW-DF2": [-11.5, -6.3, -2.6], "r²SCAN+rVV10": [-16.2, -10.1, -5.9], "optB88-vdW": [-11.8, -6.5, -2.8], "RPBE": [4.3, 6.8, 8.5], "range": [20.5, 16.9, 14.4], "range_without_RPBE": [4.7, 3.8, 3.3]}}, "in_rev-vdW-DF2": {"bonded": "C to 1 Mo (×2); O to 2 Mo; C to 2 Mo; O to 1 Mo", "bonds_to_the_slab_Å": {"C5–Mo(s)": [2.34], "O6–Mo(s)": [2.11, 2.26], "C7–Mo(s)": [2.37], "C9–Mo(s)": [2.31, 2.62], "O14–Mo(s)": [2.21]}, "own_bonds_Å": {"C1–C5": 1.5, "C5–O6": 1.37, "C5–C7": 1.4, "C7–C9": 1.44, "C9–C10": 1.5, "C9–O14": 1.48}, "bader_charge_e": -0.93, "bader_charges_e": {"C1": 0.02, "C5": 0.43, "O6": -1.11, "C7": -0.11, "C9": 0.14, "C10": 0.02, "O14": -1.07}, "work_function_eV": {"clean": 4.45, "with_it": 3.8}, "d_band_centre_of_the_bonded_atoms_when_clean_eV": -0.15, "largest_move_of_a_slab_atom_Å": 0.24, "wavenumbers_cm-1": "55 66 112 139 158 171 219 235 289 309 322 352 411 437 445 520 544 575 757 824 868 914 975 1000 1010 1045 1098 1169 1250 1339 1347 1352 1405 1410 1419 1430 1490 2888 2903 2948 2954 3019 3036 3069 3555", "poses_and_their_eV_above_it_on_the_structures_mesh": [["C to 1 Mo (×2); O to 2 Mo; C to 2 Mo; O to 1 Mo", 0.0], ["C to 1 Mo (×2); O to 2 Mo; C to 2 Mo; O to 1 Mo", 0.09], ["C to 2 Mo (×2); O to 2 Mo (×2); C to 1 Mo", 0.23], ["C to 1 Mo (×2); O to 2 Mo (×2); C to 2 Mo", 0.48], ["C to 2 Mo (×2); O to 2 Mo; C to 1 Mo; O to 1 Mo", 0.58]], "structure_Å": "C1 0.00 0.00 2.76; H2 0.53 -0.18 3.71; H3 -1.08 -0.11 2.93; H4 0.32 -0.77 2.04; C5 0.32 1.37 2.26; O6 1.57 1.63 1.75; C7 -0.49 2.49 2.49; H8 -1.52 2.32 2.84; C9 -0.09 3.82 2.10; C10 1.17 4.49 2.60; H11 1.06 4.75 3.67; H12 1.38 5.40 2.02; H13 2.03 3.82 2.49; O14 -1.24 4.73 2.22; H15 -0.90 5.65 2.25; Mo(s) 0.16 2.51 0.21; Mo(s) 2.28 0.57 0.07; Mo(s) -1.68 4.33 0.09"}, "run_times": ["a search for a fragment's poses with the learned potential PET-MAD (81 atoms): 453 s on 16 vCPUs (AMD EPYC).", "relaxations with a learned potential, and not DFT (81 atoms): 25 s on one shared H100.", "rev-vdW-DF2 relaxation of a slab, 6 runs (66 to 81 atoms): 29 to 466 s each on 16 vCPUs (AMD EPYC).", "rev-vdW-DF2 single point on a slab, with a search for lower electronic states, 3 runs (66 to 81 atoms): 16 to 360 s each on 16 vCPUs (AMD EPYC).", "r²SCAN+rVV10 single point on a slab, with a search for lower electronic states, 2 runs (66 to 81 atoms): 117 to 259 s each on 16 vCPUs (AMD EPYC, Intel Xeon).", "optB88-vdW single point on a slab, with a search for lower electronic states, 2 runs (66 to 81 atoms): 36 to 117 s each on 16 vCPUs (AMD EPYC, Intel Xeon).", "RPBE single point on a slab, with a search for lower electronic states, 2 runs (66 to 81 atoms): 34 to 148 s each on 16 vCPUs (AMD EPYC, Intel Xeon).", "rev-vdW-DF2 force constants of an adsorbate by finite differences in the DFT code, 3 runs (81 atoms): 792 to 1,031 s each on 16 vCPUs (Intel Xeon)."]}